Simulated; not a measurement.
{"formula": "Nb2Ru3In", "space_group": "P4/mmm", "property": "electric field gradients and quadrupole couplings", "method": {"name": "r²SCAN", "program": "dft", "known_error": "In our tests on 74 crystals, none a known magnet or with a U, 83 quadrupole couplings lay typically 10% from the measured ones, but small ones can be far off, and in four salts with nearly degenerate d orbitals Fe's Mössbauer splittings were mostly 1.6 to 3 times too large."}, "notes": ["The gradients are for atoms at rest. Vzz is the tensor's principal value of largest size. A coupling is the size of eQVzz/h, for the isotope's tabulated quadrupole moment Q (Stone, IAEA, INDC(NDS)-0833, 2021). A site's number counts its element's sites in the structure's order.", "Spin–orbit coupling is left out, which can move the gradients at and beside In. In our tests it moved some heavy elements' by next to nothing, and Bi's in Bi₂Se₃ by over half.", "The gradients are those of the magnetic state, whose order, uneven filling of the orbitals or slight distortion can give a site a gradient or an asymmetry that the structure's symmetry forbids. Where it makes a site's atoms differ, the largest is given. An NQR line leaves out the hyperfine field of that order, which would split it."], "caution": "Some of these results are doubtful; see the notes after them.", "structure": {"cell": {"a": 3.185, "c": 9.479}, "sites": [["Nb", "2g", 0, 0, 0.1657], ["Ru", "1c", 0.5, 0.5, 0], ["Ru", "2h", 0.5, 0.5, 0.3192], ["In", "1b", 0, 0, 0.5]], "relaxed_in": "r²SCAN", "starting_structure": "a calculated one from the Alexandria database"}, "values": {"sites": {"Nb": {"Vzz_1e21_V_per_m2": 2.87, "asymmetry": 0.0, "isotope": "93Nb", "quadrupole_coupling_size_MHz": 22.2, "highest_NQR_line_MHz": 3.7}, "Ru1": {"Vzz_1e21_V_per_m2": -3.86, "asymmetry": 0.0, "isotope": "101Ru", "quadrupole_coupling_size_MHz": 42.9, "highest_NQR_line_MHz": 12.9}, "Ru2": {"Vzz_1e21_V_per_m2": -2.54, "asymmetry": 0.0, "isotope": "101Ru", "quadrupole_coupling_size_MHz": 28.2, "highest_NQR_line_MHz": 8.46}, "In": {"Vzz_1e21_V_per_m2": -4.59, "asymmetry": 0.0, "Vzz_axis": "along c (towards a neighbouring Nb)", "isotope": "115In", "quadrupole_coupling_size_MHz": 85.6, "highest_NQR_line_MHz": 14.3}}}, "ground_state": {"method": "r²SCAN", "program": "dft", "energy_above_hull_meV_per_atom": 45, "magnetic_order": "antiferromagnetic", "kind_of_order_is_decided_in_this_method": false}, "notes_on_the_results": {"notes": ["By Löwdin's projections, In's p orbital along the axis of Vzz holds 0.82 electrons, and the two across it 0.72 each on average. These counts move charge from anions to cations, so they compare only between sites with like neighbours, and to about 0.03 electron. In our tests an imbalance of under 0.2 electron followed the gradient poorly.", "At Nb, Ru1 and Ru2, a coarser mesh of k-points may change the gradient by up to a quarter, or by 0.04 × 10²¹ V/m² where it is small.", "The remaining notes are on the crystal's structure and ground state.", "The magnetic order is undecided, since the lowest states are too close to rank with confidence. DFT often gives a metal weak moments that the real one lacks, so this one's may not be real.", "The ground state leaves out spin–orbit coupling, which is strong on Ru, and can change or remove the moments, and with them the order and any gap."]}, "run_times": {"this_property": ["r²SCAN single point with electric field gradients, 2 runs (12 atoms, spin-polarised): 21 s (484 k-points) and 45 s (968 k-points) on 16 vCPUs (AMD EPYC).", "r²SCAN single point (12 atoms, 484 k-points, spin-polarised): 24 s on 16 vCPUs (AMD EPYC).", "Together these used 24 vCPU-minutes."]}}